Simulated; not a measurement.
{"formula": "LaSeF", "space_group": "P6_3/mmc", "property": "quasiparticle band gap", "method": {"name": "G₀W₀ from r²SCAN with the DFT code's correction for the incomplete basis and the self-energy's off-diagonal terms, without phonons or spin–orbit coupling, but for the values that name the coupling", "program": "The DFT code, with the basis correction and the off-diagonal terms from", "known_error": "In our tests on 3 compounds of La or Th, G₀W₀ from r²SCAN with the basis correction and the off-diagonal terms missed 3 measured band gaps by 0.4 eV on average (by 7% in the median) and by 0.6 at worst, and was always too wide. Spin–orbit coupling was included in those tests."}, "notes": ["For the gap with spin–orbit coupling, each band edge is moved as the coupling moves it in r²SCAN.", "Excitons absorb light below this gap: by some tens of meV in a covalent semiconductor, by up to several tenths of an eV in an oxide, and by 1 to 4 eV where molecular ions or separate groups, such as NO₂⁻ or VO₄³⁻, hold them."], "caution": "The crystal's structure or ground state is in some doubt; see the notes after the results.", "values": {"band_gap_eV": 3.18, "gap_type": "direct", "valence_top_at": "Γ", "conduction_bottom_at": "Γ", "least_direct_gap_eV": 3.18, "numerical_error_eV": 0.25, "quasiparticle_weight_at_valence_top": 0.79, "quasiparticle_weight_at_conduction_bottom": 0.8, "gap_between_the_same_states_in_r²SCAN_eV": 2.14, "gap_between_the_same_states_with_bare_exchange_eV": 9.6, "band_gap_with_spin_orbit_eV": 3.04, "least_direct_gap_with_spin_orbit_eV": 3.04}, "measured": ["Measured: band gap 2.81 eV (powder, diffuse reflectance)."], "structure": {"cell": {"a": 4.223, "c": 8.247}, "sites": [["La", "2c", "1/3", "2/3", 0.25], ["Se", "2a", 0, 0, 0], ["F", "2d", "1/3", "2/3", 0.75]], "relaxed_in": "r²SCAN", "starting_structure": "a calculated one from the Materials Project"}, "ground_state": {"method": "r²SCAN", "program": "dft", "energy_above_hull_meV_per_atom": 0, "band_gap_eV": 2.14, "magnetic_order": "none"}, "notes_on_the_results": {"notes": ["On 75 k-points, with the screening and the empty bands cut off at 100 eV, G₀W₀'s gap is an unconverged 3.32 eV between the two states that form the edges with the basis correction, but before the bands mix. Extrapolating the mesh, from 32 and 75 points, changes that by 0.00 eV. The DFT code's own correction for the incomplete basis, taken from two further runs on that finer mesh, one without it and one with it and with the program's own choice of bands and screening cutoff, changes it by +0.06 eV. The self-energy's off-diagonal terms, which let the bands mix, are from one more run on that mesh, with more bands, and change the gap by −0.20 eV. The numerical error is about ±0.25 eV, mostly from the basis. The basis's share of that error isn't measured for this crystal, but is taken as 40% of the correction, and at least 0.25 eV. That of the mixing is taken as 1% of the gap.", "r²SCAN can mix the empty f levels of La with the d levels, which the off-diagonal terms can undo.", "The weights Z, the gaps between the same states and any remark on the bands' order are for the states before they mix.", "The compact f levels of La converge very slowly with the basis in GW, so where they form a band edge, the gap rests on the DFT code's correction for that basis, and may be off by a few tenths of an eV.", "The quasiparticle equation is linearised, but for the off-diagonal terms' effect, which is the difference between its roots with and without them. The weights Z are from the runs without the basis correction.", "The DFT code gives the quasiparticle levels and their correction for the basis, and our own scripts extrapolate them in k-points and interpolate them onto a denser mesh of k-points.", "The remaining notes are on the crystal's structure and ground state.", "Only estimates put some other structures of this formula higher, so one may still be lower. They rest partly on a stored DFT result in the DFT code's r²SCAN+D4, shifted by a fit to the scale of the DFT code's r²SCAN, and partly on structures that a learned potential relaxed, and DFT didn't."]}, "run_times": {"this_property": ["G₀W₀@r²SCAN quasiparticle energies with their ground state, 2 runs (6 atoms, 323 bands, 100 eV screening cutoff): 20 s (32 k-points) and 33 s (75 k-points) on 4 vCPUs (AMD EPYC).", "r²SCAN single point with band energies (6 atoms, 108 k-points, bands at 9 k-points): 5 s on 4 vCPUs (AMD EPYC).", "G₀W₀@r²SCAN quasiparticle energies without the basis correction, with their ground state (6 atoms, 75 k-points, 323 bands, 100 eV screening cutoff): 41 s on 4 vCPUs (Intel Xeon).", "G₀W₀@r²SCAN quasiparticle energies with the basis correction, with their ground state (6 atoms, 75 k-points, 236 bands, 100 eV screening cutoff): 42 s on 4 vCPUs (Intel Xeon).", "G₀W₀@r²SCAN quasiparticle energies with the basis correction and off-diagonal terms, with their ground state (6 atoms, 75 k-points, 283 bands, 100 eV screening cutoff): 1.9 min on 4 vCPUs (Intel Xeon).", "r²SCAN+SOC single point with band energies (6 atoms, 108 k-points, with a search for the band edges over many further k-points): 6 s on 16 vCPUs (AMD EPYC).", "Together these used 19 vCPU-minutes."]}}